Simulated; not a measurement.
{"film": "amorphous In–Ga–Zn oxide (In:Ga:Zn = 5:1:6)", "defect": "one added H", "method": "Plane-wave PAW DFT in VASP 6.6.1, with the potentials In_d, Ga_d_GW, Zn, O and H, at 450 eV, in a periodic amorphous cell of about 72 metal atoms, made self-consistent at the one k-point (¼, ¼, ¼). Each run begins with a rough one in PBEsol, which in a charged cell gives a BRMIX warning, as it starts from neutral atoms. Every run is a single point at a structure that r²SCAN relaxed in our DFT code, in a cell that a learned potential had quenched. A defect's structure is a minimum from a search about one site. It needn't be the lowest there, nor its charge the stable one. The cell has one defect for about 100 O, and a uniform background cancels any charge. Its O are matched to the perfect film's by the least movement, which also names any vacant site, and a distance from the defect is from the nearest of that site and its H. r²SCAN and LAK are meta-GGAs, and HSE06 is a screened hybrid. A quadrupole coupling, as NMR sees it, is C_Q = eQV_zz/h, where V_zz is the largest principal value in size of the electric field gradient at the nucleus, with the atoms at rest and no spin. η is that tensor's asymmetry, from 0 to 1, and near 1 the sign of C_Q means little. Q is 2.85783 for ²H, −25.58 for ¹⁷O, 772 for ¹¹⁵In, 107 for ⁷¹Ga and 122 for ⁶⁷Zn, in mb (Pyykkö, Mol. Phys. 116, 1328, 2018), the last good to 8%. The cores are frozen, so their polarisation is left out. The atoms described are any H, any hydroxyl's O, the nearest metal to any H on metal and, where electrons are trapped, the nearby metal or pair of metals whose spheres gain most s electrons in r²SCAN. Beside an H, those must also match the metals that hold the electrons in our DFT code. If that leaves no O or no metal, the most changed one is added, which is that within 4 Å whose 1s level the defect moves most, up or down. In, Ga and Zn count as bonded to O within 2.65, 2.35 and 2.5 Å, and to H within 2.45, 2.2 and 2.25, and H to O within 1.3.", "film's_making": "The film is modelled by 7 cubic, periodic and stoichiometric cells of 162 atoms, with no surface and no hydrogen of their own. A learned potential cooled each from a melt, at 10 K/ps from 1,900 to 700 K, at no pressure. 1 more of this film's cells was dropped for beginning to crystallise. r²SCAN relaxed the cells to zero pressure, though a cube keeps a shear stress of about 1 GPa, and aged them: it put a vacancy (neutral, and +2) or a proton at each O, or a hydride beside each metal atom, relaxed, undid that and relaxed again, and kept any form that was over 0.04 eV lower with no O–O or metal–metal bond. A wider search can still find lower ones. A sputtered or ALD film isn't made so, and its structure may differ.", "known_errors": "Against PySCF's r²SCAN with all electrons in 11 small molecules, the gradients at In, Ga and Zn were on average 10 to 12% too small with the usual potentials, and 2 to 4% with semicore ones, which free the next s and p shells. With either they were about 4% too small at O, and 3% too large at H. In four cells of amorphous InGaZnO₄, semicore potentials raised In's by 10%, Ga's by 9% and Zn's by 4%. No value here is corrected for that. In five defects' cells with the usual potentials, a cutoff of 600 eV or four k-points moved an element's in r²SCAN by under 1% on average. No larger cell was tried, and no second code has repeated a film.", "lab_check": "Against seven measured couplings of Zn, Ga and O in crystalline oxides and hydroxides, r²SCAN's median miss was 20%, which misses our bar of 15%, LAK's 20% and HSE06's 18%. r²SCAN's were 20 to 26% too small at three Ga, 43% at the one Zn, and up to 17% too large at three O. With semicore potentials, which we tried afterwards, its median miss was 18%. We found none at In or H, or in a film.", "series": "Quadrupole couplings: added H atoms in amorphous In–Ga–Zn oxide (In:Ga:Zn = 5:1:6)", "cell": {"name": "cell 7, site 100", "atoms_with_no_defect": "In30 Ga6 Zn36 O90", "side_Å": 12.73, "film's_density_g/cm³": 6.14}, "charge": "−1", "hydrogen_is": "H on metal", "atoms_within_4_Å_of_the_defect_or_described_below,_by_their_numbers_in_this_cell,_xyz_in_Å": "H 162: 0.00 0.00 0.00; Zn 48: 0.19 1.59 -0.31; Zn 36: 1.48 -0.92 0.64; In 14: -1.26 -0.19 1.55; Zn 46: -0.34 -0.96 -1.90; O 96: -0.82 1.02 -1.99; O 123: -0.30 -2.12 1.11; O 88: 1.54 -1.31 -1.44; O 112: 0.76 -0.14 2.46; O 100: -1.02 2.08 1.22; O 81: 2.66 0.74 0.55; O 161: -2.96 0.02 0.23; O 104: -1.84 -2.12 -1.41; In 28: -2.72 1.72 -1.14; O 117: 1.32 3.09 -0.70; Zn 64: 3.01 2.02 -0.88; In 16: -1.38 -3.56 0.04; Ga 34: 2.96 -0.55 -2.36; In 23: 2.53 1.00 2.72; O 144: 2.55 -2.79 0.88; Zn 52: 1.99 -3.17 -1.01; O 157: 2.74 1.24 -2.63; Zn 50: 0.98 -3.19 2.19", "about_this_form": ["This form came from a search for H on metal, which usually isn't the lowest at this charge: in r²SCAN a hydroxyl beside a metal–metal bond is often lower."], "nuclei": [{"nucleus": "²H of atom 162", "is": "an H on metal", "neighbours_(and_how_many_O_each_metal_has)": "Zn at 1.63 Å (3 O), Zn at 1.86 Å (5 O), In at 2.01 Å (5 O), Zn at 2.16 Å (4 O); nearest O at 2.38 and 2.41 Å", "C_Q_MHz": {"r²SCAN": 0.038, "LAK": 0.039, "HSE06": 0.039}, "η": {"r²SCAN": 0.54, "LAK": 0.56, "HSE06": 0.54}}, {"nucleus": "¹⁷O of atom 117", "is": "the most changed O within 4 Å", "neighbours_(and_how_many_O_each_metal_has)": "Zn at 1.92 Å (3 O), Zn at 1.94 Å (4 O), Zn at 2.00 Å (4 O), In at 2.10 Å (5 O)", "from_the_defect_Å": 3.43, "in_the_perfect_film": "Zn at 1.91 Å (4 O), Zn at 1.99 Å (4 O), Zn at 2.04 Å (4 O), In at 2.05 Å (5 O)", "moved_from_there_Å": 0.2, "in_the_perfect_film_in_r²SCAN": {"C_Q_MHz": -2.98, "η": 0.16}, "C_Q_MHz": {"r²SCAN": -2.45, "LAK": -2.27, "HSE06": -2.61}, "η": {"r²SCAN": 0.73, "LAK": 0.81, "HSE06": 0.68}}, {"nucleus": "⁶⁷Zn of atom 48", "is": "the nearest metal to an H on metal", "neighbours": "O at 1.92, 2.02 and 2.04 Å; H at 1.63 Å; nearest metal Zn at 2.91 Å", "from_the_defect_Å": 1.63, "in_the_perfect_film": "O at 1.98, 1.99, 1.99 and 2.00 Å; nearest metal Zn at 2.74 Å", "moved_from_there_Å": 0.24, "in_the_perfect_film_in_r²SCAN": {"C_Q_MHz": -12.8, "η": 0.86}, "C_Q_MHz": {"r²SCAN": 25.9, "LAK": 26.4, "HSE06": 26.2}, "η": {"r²SCAN": 0.94, "LAK": 0.95, "HSE06": 0.99}}], "other_atoms_within_4_Å": {"columns": "the atom (and its neighbours), its distance from the defect in Å, C_Q in MHz in the perfect film in r²SCAN, the same here in r²SCAN, LAK and HSE06, and η here in r²SCAN", "rows": ["Zn 36 (5 O and 1 H, was 5 O) 1.86 19.5 13.4 13.4 13.1 0.09", "In 14 (5 O and 1 H, was 5 O) 2.01 -143 173 172 185 0.53", "Zn 46 (4 O and 1 H, was 4 O) 2.16 -13.9 -9.0 -9.2 -9.2 0.71", "O 96 (In2Zn2) 2.38 2.23 -2.76 -2.63 -3.00 0.59", "O 123 (In2Zn2) 2.41 2.67 2.48 2.24 2.71 0.50", "O 88 (GaZn3) 2.48 -2.50 2.51 2.37 2.62 0.94", "O 112 (In2Zn2) 2.58 2.46 2.24 2.09 2.39 0.65", "O 100 (In3Zn) 2.62 3.11 3.09 2.89 3.31 0.15", "O 81 (InZn3) 2.82 2.10 -1.34 -1.25 -1.39 0.78", "O 161 (In2Zn2) 2.97 4.71 4.35 4.08 4.54 0.23", "O 104 (InZn3) 3.14 1.78 -1.86 -1.77 -1.97 0.92", "In 28 (5 O) 3.41 130 171 169 181 0.31", "Zn 64 (4 O) 3.73 20.6 15.1 15.3 15.4 0.58", "In 16 (6 O) 3.82 -113 -116 -114 -122 0.87", "Ga 34 (4 O) 3.82 -6.3 -6.5 -6.4 -6.8 0.77", "In 23 (6 O) 3.85 225 157 154 164 0.21", "O 144 (GaZn3) 3.88 -3.62 -3.87 -3.68 -4.04 0.55", "Zn 52 (4 O) 3.88 -10.3 -9.8 -10.0 -10.2 0.55", "O 157 (InGaZn) 3.99 4.19 4.37 3.96 4.64 0.61", "Zn 50 (4 O) 3.99 -23.6 -20.5 -20.8 -21.5 0.86"]}, "run_times": ["r²SCAN ground state, with core levels and field gradients, in VASP, 2 runs (162 to 163 atoms): 623 to 707 s each on 16 vCPUs (AMD EPYC, Intel Xeon).", "LAK ground state, with core levels and field gradients, in VASP (163 atoms): 860 s on 16 vCPUs (AMD EPYC).", "HSE06 ground state, with core levels and field gradients, in VASP (163 atoms): 3,112 s on 16 vCPUs (AMD EPYC)."]}